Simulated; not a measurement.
{"formula": "BaAlSiH", "space_group": "P3m1", "property": "surface energy and band edges", "of": {"face": "(0 1 -1 1)", "terminations": ["half a plane of H, with Al at 2.05 Å beneath it as cut", "half a plane of H, with Si at 0.23 Å beneath it as cut"]}, "method": {"name": "r²SCAN on a slab", "program": "dft"}, "notes": ["The cut leaves half of one plane on each side, and a face that ends in a whole plane can have very different values.", "The cut breaks 5.4 Ba–H (2.59 Å), 3.6 Al–Si (2.53 Å), 3.6 Ba–Si (3.47 Å) and 1.8 Al–H (1.73 Å) bonds per nm², besides 3.6 Ba–Al (3.48 Å) contacts, for the two new faces together.", "The slab's two sides differ, so its energy and stress are their means, and any pair of numbers is in the order of the terminations.", "The slab is bare and stoichiometric. A learned potential (PET-OMat) chose its cut."], "caution": "Some of these results are doubtful; see the notes after them.", "values": {"mean_surface_energy_J_per_m2": null, "ionisation_energy_eV": null, "electron_affinity_eV": null}, "structure": {"cell": {"a": 4.318, "c": 5.257}, "sites": [["Ba", "1a", 0, 0, 0], ["Al", "1b", "1/3", "2/3", 0.4622], ["Si", "1c", "2/3", "1/3", 0.5419], ["H", "1b", "1/3", "2/3", 0.1338]], "relaxed_in": "r²SCAN", "starting_structure": "a calculated one from the Materials Project", "slab": {"atoms": 56, "thickness_A": 21.3, "surface_cell": {"a": 4.32, "b": 12.9, "gamma": 90.0}}}, "ground_state": {"method": "r²SCAN", "program": "dft", "energy_above_hull_meV_per_atom": 0, "magnetic_order": "none"}, "notes_on_the_results": {"notes": ["Those differ slightly, which adds to the error of any difference between the runs, and can by itself fail a check.", "As cut, the slab has an electric field inside, from a polar cut or from charge that passes between its sides, and it wasn't relaxed. Another termination of this face needn't have one. Such a field tilts a slab's levels, and makes its energy depend on its thickness. So its figures are unreliable, and none is given as a value.", "The remaining notes are on the crystal's structure and ground state.", "At its size, the gap in r²SCAN is typically 20 to 40% too narrow, by our tests, and can be under half the real one."], "on_the_method": {"known_error": "None applies, since it gives no value."}}, "run_times": {"this_property": ["The learned potential PET-OMat, first guess at the structure, which DFT may not use (4 atoms): 7 s on 4 vCPUs (AMD EPYC).", "The learned potential PET-OMat, screening and relaxations of candidate slabs, 5 runs (at most 128 atoms): from 25 s (1 face) to 2.7 min (13 faces) on 16 vCPUs (AMD EPYC), summing to 4.8 min.", "r²SCAN single point, 19 runs: from 6 s (4 atoms, 120 k-points) to 91 s (4 atoms, 2,288 k-points) on 4 vCPUs (Intel Xeon), summing to 11 min.", "r²SCAN single point, 12 runs: from 12 s (16 atoms, 169 k-points, cell with vacuum) to 1.9 min (56 atoms, 65 k-points, cell with vacuum) on 16 vCPUs (Intel Xeon), summing to 10 min.", "r²SCAN single point, 2 runs (32 atoms, cell with vacuum): 31 s (15 k-points) and 2.5 min (104 k-points) on 16 vCPUs (Intel Xeon).", "r²SCAN relaxation in a fixed cell, 7 runs (cell with vacuum): from 13 s (16 atoms, 16 k-points, 6 steps) to 61 s (40 atoms, 15 k-points, 6 steps) on 16 vCPUs, summing to 4.7 min.", "r²SCAN single point with band energies, 2 runs (cell with vacuum): 25 s (24 atoms, 42 k-points, bands at 33 k-points) and 96 s (40 atoms, 24 k-points, bands at 29 k-points) on 16 vCPUs (Intel Xeon).", "r²SCAN single point with band energies, 2 runs (4 atoms, bands at 1 k-point): 5 s (100 k-points) and 6 s (240 k-points) on 4 vCPUs (Intel Xeon).", "HSE06 single point with band energies (4 atoms, 240 k-points, bands at 4 k-points): 49 s on 16 vCPUs (Intel Xeon).", "HSE06 single point, 3 runs (cell with vacuum): from 35 s (16 atoms, 16 k-points) to 55 s (28 atoms, 12 k-points) on 16 vCPUs (Intel Xeon), summing to 2.2 min.", "Together these used 8.2 vCPU-hours.", "These runs were for 7 cuts of its faces together."]}}